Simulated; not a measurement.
{"series": "Ir(acac)* + O* → Ir(CH3C(O)CC(CH3)O)* + OH* (acac is acetylacetonate, C5H7O2), on the clean faces of conductors", "what_changes": "the face", "about": "These values are gathered from the members' own records, and the series may have further members that aren't given here. A pair of members is compared in the methods that have both. The methods disagree on it if two put it in opposite orders, each by more than any stated margin, and it's otherwise too close to tell if one is within that margin. Signs are counted likewise. A percentage is null where the mean size is within the margin. Agreement between methods doesn't show that they're right.", "quantities": [{"quantity": "the reaction's energy, in eV", "methods_and_checks": ["Plane-wave PAW DFT. rev-vdW-DF2 made the structures and vibrations, from starts that learned potentials proposed, and r²SCAN+rVV10, optB88-vdW and RPBE are single points on those structures. optB88-vdW is close kin to rev-vdW-DF2, so their agreement shows little, and RPBE has no dispersion, so it binds large fragments too weakly. A star marks what is adsorbed. Each fragment is alone in its cell on a clean face, where a film that grows is crowded and rough. Energies are electronic, with no zero-point energy unless they say so. Against 9 binding energies of H, O and small molecules on Ru, Rh and Ir, derived from measurements, the mean absolute error was 0.33 eV (29% of the mean size) in rev-vdW-DF2, 0.49 (43%) in r²SCAN+rVV10, 0.33 (29%) in optB88-vdW and 0.29 (25%) in RPBE. In rev-vdW-DF2, all of them were too strong. RPBE's error is mostly that of NH₃ and two alkanes, which it binds too weakly or not at all. In rev-vdW-DF2, 7 differences between them of over 0.2 eV (0.61 on average) were 25% off, and 100% had the right sign. So rev-vdW-DF2 missed our pass mark (0.2 eV and 25%, with differences under 50% off and 85% right in sign). Trends between faces are barely tested. No measured case had a halogen, a precursor or a large ligand, or was on Mo or a compound. In all 26 whole reactions that were checked against tabulated enthalpies (of metal halides, carbonyls and RuO₄), all four methods put the way from the gaseous precursor to the film too far uphill, by a mean 1.6 to 1.9 eV a molecule (47% to 57% of the mean size). Their spread doesn't show this error, and how it's shared among the steps is unknown."], "members": [{"member": "Ir(111)", "rev-vdW-DF2": 0.07, "r²SCAN+rVV10": 0.04, "optB88-vdW": 0.15, "RPBE": 0.28}, {"member": "Ir(211)", "rev-vdW-DF2": -0.06, "r²SCAN+rVV10": -0.11, "optB88-vdW": 0.05, "RPBE": 0.23}], "agreement": {"margin": 0.05, "all methods but RPBE": {"on_each_member's_sign": {"agree": 0, "disagree": 0, "too_close_to_tell": 2}, "on_each_pair's_order": {"agree": 1, "disagree": 0}}, "all methods": {"on_each_member's_sign": {"agree": 0, "disagree": 1, "too_close_to_tell": 1}, "on_each_pair's_order": {"agree": 0, "disagree": 0, "too_close_to_tell": 1}}, "r²SCAN+rVV10 against rev-vdW-DF2": {"on_each_member's_sign": {"agree": 1, "disagree": 0, "too_close_to_tell": 1}, "on_each_pair's_order": {"agree": 1, "disagree": 0}, "mean_difference": -0.04, "mean_absolute_difference_as_percent_of_the_mean_size": 61.5, "mean_absolute_difference_in_changes_between_members_as_percent_of_their_mean_size": 15.4}, "optB88-vdW against rev-vdW-DF2": {"on_each_member's_sign": {"agree": 1, "disagree": 0, "too_close_to_tell": 1}, "on_each_pair's_order": {"agree": 1, "disagree": 0}, "mean_difference": 0.095, "mean_absolute_difference_as_percent_of_the_mean_size": 146.2, "mean_absolute_difference_in_changes_between_members_as_percent_of_their_mean_size": 23.1}, "RPBE against rev-vdW-DF2": {"on_each_member's_sign": {"agree": 1, "disagree": 1}, "on_each_pair's_order": {"agree": 0, "disagree": 0, "too_close_to_tell": 1}, "mean_difference": 0.25, "mean_absolute_difference_as_percent_of_the_mean_size": 384.6, "mean_absolute_difference_in_changes_between_members_as_percent_of_their_mean_size": 61.5}}}, {"quantity": "the barrier, as the rise from the reactants to the highest of them, the top and the products, in eV", "methods_and_checks": ["Plane-wave PAW DFT. rev-vdW-DF2 made the structures and vibrations, from starts that learned potentials proposed, and r²SCAN+rVV10, optB88-vdW and RPBE are single points on those structures. optB88-vdW is close kin to rev-vdW-DF2, so their agreement shows little, and RPBE has no dispersion, so it binds large fragments too weakly. A star marks what is adsorbed. Each fragment is alone in its cell on a clean face, where a film that grows is crowded and rough. Energies are electronic, with no zero-point energy unless they say so. Against 15 barriers of small molecules on Ru, Rh, Ir and NiAl, derived from measurements (three are those of functionals that match molecular beams, one of them RPBE), the mean absolute error was 0.41 eV (46% of the mean size) in rev-vdW-DF2, 0.50 (55%) in r²SCAN+rVV10, 0.35 (39%) in optB88-vdW and 0.16 (18%) in RPBE. On average rev-vdW-DF2 put the 7 from the gas 0.56 eV (77%) too low, the 5 splittings on the surface 0.29 eV (31%) too low and the 3 recombinations 0.28 eV (22%) too high. In rev-vdW-DF2, 29 differences between them of over 0.2 eV (0.87 on average) were 58% off, and 86% had the right sign. So rev-vdW-DF2 missed our pass mark (0.2 eV and 25%, with differences under 50% off and 85% right in sign). RPBE met it. Trends between faces are barely tested. No measured case had a halogen, a precursor or a large ligand, or was on Mo or a silicide. In all 26 whole reactions that were checked against tabulated enthalpies (of metal halides, carbonyls and RuO₄), all four methods put the way from the gaseous precursor to the film too far uphill, by a mean 1.6 to 1.9 eV a molecule (47% to 57% of the mean size). Their spread doesn't show this error, and how it's shared among the steps is unknown."], "members": [{"member": "Ir(111)", "rev-vdW-DF2": 0.93, "r²SCAN+rVV10": 1.0, "optB88-vdW": 0.93, "RPBE": 1.04}, {"member": "Ir(211)", "rev-vdW-DF2": 1.65, "r²SCAN+rVV10": 1.8, "optB88-vdW": 1.66, "RPBE": 1.82}], "agreement": {"margin": 0.05, "all methods but RPBE": {"on_each_member's_sign": {"agree": 2, "disagree": 0}, "on_each_pair's_order": {"agree": 1, "disagree": 0}}, "all methods": {"on_each_member's_sign": {"agree": 2, "disagree": 0}, "on_each_pair's_order": {"agree": 1, "disagree": 0}}, "r²SCAN+rVV10 against rev-vdW-DF2": {"on_each_member's_sign": {"agree": 2, "disagree": 0}, "on_each_pair's_order": {"agree": 1, "disagree": 0}, "mean_difference": 0.11, "mean_absolute_difference_as_percent_of_the_mean_size": 8.5, "mean_absolute_difference_in_changes_between_members_as_percent_of_their_mean_size": 11.1}, "optB88-vdW against rev-vdW-DF2": {"on_each_member's_sign": {"agree": 2, "disagree": 0}, "on_each_pair's_order": {"agree": 1, "disagree": 0}, "mean_difference": 0.005, "mean_absolute_difference_as_percent_of_the_mean_size": 0.4, "mean_absolute_difference_in_changes_between_members_as_percent_of_their_mean_size": 1.4}, "RPBE against rev-vdW-DF2": {"on_each_member's_sign": {"agree": 2, "disagree": 0}, "on_each_pair's_order": {"agree": 1, "disagree": 0}, "mean_difference": 0.14, "mean_absolute_difference_as_percent_of_the_mean_size": 10.9, "mean_absolute_difference_in_changes_between_members_as_percent_of_their_mean_size": 8.3}}}]}